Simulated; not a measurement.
{"material": "amorphous Al₆₂Ca₃₈ oxide", "family": "silicate glasses and oxynitrides", "design": {"base": "Al", "second": "Ca", "second_percent": 38, "third": null, "third_percent": 0, "fourth": null, "fourth_percent": 0, "nitrogen": 0}, "nominal_atomic_percent": {"Al": 26.84, "Ca": 16.45, "O": 56.71}, "method": "One cell of this glass, which learned potentials quenched from the melt and DFT then relaxed. One cell's values scatter about the glass's. Springs kept the hot anions from pairing. So fast a quench leaves more disorder than a real glass has, and the composition may really crystallise or unmix. VASP then calculated the cells in r²SCAN+rVV10 at one k-point, without spin. A cell counts as relaxed if no force is over 0.15 eV/Å. A learned potential proposes how the ions follow a strain or a field, and directions in which it slides are pinned. That can leave one cell's modulus a fifth too high. The moduli are Voigt's averages, an upper bound. Neighbours are counted within 1.32 times the cation's usual distance to its three nearest anions, and their means are over the cations. The mean bond length averages each kind of bond's median. The formation energy is from the elements' crystals and molecules, whose runs had their own cutoff and k-meshes, with no correction. The electrons' responses are plain r²SCAN's. The spectrum is of independent electrons on a finer mesh, with the empty bands raised by HSE06's shift. Tauc's line is fitted where α is 30,000 to 200,000 per cm, and no gap is given where it ends well below the cells' lowest transitions. The index is at 633 nm, from ε∞ in a finite field, with that spectrum's dispersion.", "check_against_measurements": {"summary": "Against measurements on dense films and bulk glasses of oxides and oxynitrides, this method's mean error, and its root-mean-square error in a change, were: density 1% low and 5% (45 cases); Young's modulus 18% low and 21% (29 cases); index 1% high and 3% (34 cases); dielectric constant κ 3% low and 37% (76 cases); Tauc gap 13% low and 23% (31 cases, and 1 with no value). Over amorphous materials of all sorts, they were 1% high and 2% for 50 bond lengths, and 1% high and 13% for 53 coordination numbers. No formation energy or thermal conductivity was compared.", "properties": {"density": {"bar": "met", "least_change_taken_as_resolved": "12%"}, "Young's modulus": {"bar": "missed, with an error in a change of 21% (23% among films), against a bar of 11% and 64% for predicting no change", "least_change_taken_as_resolved": "26%"}, "refractive index": {"bar": "missed, with an error in a change of 4.1% among films, against a bar of 3.5% and 19% for predicting no change", "least_change_taken_as_resolved": "7%"}, "dielectric constant κ": {"bar": "missed, with an error in a change of 37% (45% among films), against a bar of 15% and 90% for predicting no change", "least_change_taken_as_resolved": "57%"}, "Tauc gap": {"bar": "missed, with an error in a change of 23%, against a bar of 9% and 39% for predicting no change", "least_change_taken_as_resolved": "26%"}, "mean bond length": {"bar": "missed, with an error in a change of 2.7% among films, against a bar of 2% and 22% for predicting no change", "least_change_taken_as_resolved": "4%"}, "mean coordination number": {"bar": "missed, with an error in a change of 13% (15% among films), against a bar of 10% and 69% for predicting no change", "least_change_taken_as_resolved": "17%"}}}, "atoms_in_the_cell": {"Al": 26, "Ca": 16, "O": 55}, "density_g_per_cm3": 2.944, "youngs_modulus_gpa": 95.497, "mean_coordination": 4.952, "mean_bond_length_angstrom": 2.083, "formation_energy_ev_per_atom": -3.268, "static_dielectric_constant": 10.115, "refractive_index": 1.69, "tauc_gap_ev": 5.295, "bulk_modulus_gpa": 83.879, "shear_modulus_gpa": 36.442, "electronic_dielectric_constant": 2.803, "hse06_gap_between_levels_at_gamma_ev": 4.702, "failures": [], "structure_from_the_learned_potential": {"cubic_cell_side_angstrom": 10.786, "positions_angstrom": {"Al": [[7.102, 5.452, 0.264], [4.751, 6.225, 9.139], [8.391, 4.165, 6.146], [7.409, 2.528, 0.986], [9.956, 6.622, 6.355], [4.937, 7.84, 0.77], [3.876, 3.876, 7.285], [5.702, 9.037, 8.809], [3.171, 2.395, 2.717], [0.334, 1.001, 2.468], [9.161, 6.657, 2.29], [10.179, 1.852, 10.111], [7.526, 0.453, 9.665], [7.06, 10.305, 5.098], [0.127, 8.716, 1.171], [0.952, 9.017, 6.773], [3.907, 5.254, 4.103], [0.29, 3.925, 7.692], [7.332, 6.411, 7.926], [2.372, 6.844, 0.203], [2.178, 9.547, 2.829], [8.21, 1.86, 3.641], [2.263, 0.944, 0.249], [5.439, 0.965, 7.415], [1.389, 6.324, 2.666], [5.049, 8.195, 3.539]], "Ca": [[1.862, 1.588, 7.553], [2.591, 9.153, 9.112], [10.042, 9.513, 4.352], [4.913, 0.208, 1.705], [9.478, 1.431, 6.737], [7.229, 6.78, 4.823], [9.17, 9.47, 7.965], [0.124, 3.775, 1.267], [4.213, 4.222, 0.644], [10.271, 6.858, 9.504], [7.118, 3.609, 8.75], [0.275, 3.83, 4.352], [8.018, 9.506, 1.781], [2.207, 6.346, 6.594], [3.923, 10.148, 5.559], [5.495, 2.676, 4.594]], "O": [[8.65, 7.872, 3.446], [5.952, 0.719, 5.749], [7.298, 9.535, 9.305], [4.112, 1.216, 3.573], [2.199, 5.754, 4.118], [8.027, 2.732, 5.189], [2.608, 10.346, 1.317], [1.073, 8.105, 2.59], [7.019, 0.816, 0.523], [4.06, 3.932, 2.936], [2.647, 8.641, 6.791], [0.588, 1.487, 0.654], [4.214, 4.571, 5.696], [1.461, 2.58, 2.837], [4.859, 10.144, 7.781], [3.099, 6.657, 9.402], [0.39, 2.909, 9.156], [4.166, 2.139, 7.14], [6.451, 3.788, 0.176], [0.443, 10.666, 6.637], [7.025, 5.12, 6.758], [3.561, 9.039, 3.708], [8.559, 7.362, 7.165], [0.379, 2.853, 6.265], [3.469, 2.093, 0.94], [7.856, 5.671, 1.759], [6.679, 1.457, 8.515], [7.782, 0.132, 3.597], [5.804, 7.321, 8.196], [5.809, 8.723, 1.997], [5.531, 6.306, 0.011], [1.183, 8.075, 10.709], [9.239, 0.665, 9.229], [9.513, 7.692, 0.851], [5.133, 6.487, 3.852], [8.499, 10.211, 6.042], [6.059, 8.873, 4.834], [4.866, 4.575, 8.616], [6.976, 2.589, 2.663], [8.994, 2.82, 0.239], [9.099, 3.592, 7.628], [1.742, 5.436, 1.036], [0.099, 5.713, 7.546], [2.338, 0.518, 9.395], [10.213, 10.212, 1.775], [10.542, 5.603, 2.695], [0.3, 8.471, 8.304], [2.203, 4.183, 7.596], [1.145, 10.697, 3.65], [7.883, 5.8, 9.489], [9.833, 2.067, 3.097], [0.209, 7.833, 5.651], [3.487, 7.25, 1.478], [4.695, 8.916, 10.224], [9.293, 5.39, 5.268]]}}, "structure_relaxed_by_dft": {"cubic_cell_side_angstrom": 10.782, "positions_angstrom": {"Al": [[7.097, 5.451, 0.271], [4.749, 6.227, 9.14], [8.39, 4.157, 6.139], [7.409, 2.53, 0.984], [9.955, 6.623, 6.346], [4.938, 7.844, 0.773], [3.878, 3.876, 7.285], [5.714, 9.03, 8.808], [3.154, 2.399, 2.725], [0.318, 1.001, 2.452], [9.15, 6.648, 2.302], [10.182, 1.854, 10.103], [7.539, 0.45, 9.657], [7.055, 10.3, 5.098], [0.117, 8.71, 1.172], [0.959, 9.012, 6.771], [3.904, 5.255, 4.106], [0.288, 3.922, 7.683], [7.33, 6.409, 7.922], [2.37, 6.851, 0.202], [2.182, 9.553, 2.829], [8.189, 1.851, 3.636], [2.271, 0.938, 0.248], [5.447, 0.965, 7.414], [1.38, 6.328, 2.679], [5.045, 8.194, 3.547]], "Ca": [[1.861, 1.601, 7.559], [2.59, 9.15, 9.11], [10.037, 9.515, 4.345], [4.93, 0.234, 1.717], [9.485, 1.426, 6.734], [7.227, 6.782, 4.834], [9.177, 9.463, 7.954], [0.139, 3.787, 1.239], [4.215, 4.207, 0.645], [10.279, 6.835, 9.514], [7.128, 3.611, 8.745], [0.238, 3.813, 4.335], [8.01, 9.503, 1.775], [2.203, 6.341, 6.601], [3.918, 10.14, 5.57], [5.483, 2.67, 4.597]], "O": [[8.646, 7.872, 3.455], [5.947, 0.72, 5.743], [7.31, 9.528, 9.303], [4.092, 1.217, 3.587], [2.201, 5.763, 4.126], [8.022, 2.724, 5.184], [2.625, 10.342, 1.316], [1.067, 8.109, 2.591], [7.024, 0.818, 0.516], [4.051, 3.933, 2.939], [2.653, 8.634, 6.794], [0.591, 1.48, 0.644], [4.216, 4.557, 5.691], [1.441, 2.588, 2.818], [4.876, 10.137, 7.777], [3.097, 6.664, 9.396], [0.398, 2.918, 9.157], [4.174, 2.14, 7.149], [6.448, 3.787, 0.173], [0.452, 10.663, 6.65], [7.028, 5.11, 6.76], [3.557, 9.038, 3.718], [8.55, 7.36, 7.146], [0.373, 2.85, 6.25], [3.469, 2.089, 0.949], [7.846, 5.657, 1.774], [6.698, 1.459, 8.503], [7.758, 0.124, 3.588], [5.809, 7.316, 8.2], [5.804, 8.725, 2.008], [5.531, 6.309, 0.016], [1.176, 8.08, 10.705], [9.251, 0.662, 9.223], [9.503, 7.679, 0.858], [5.131, 6.487, 3.868], [8.5, 10.212, 6.035], [6.054, 8.868, 4.845], [4.866, 4.579, 8.613], [6.946, 2.572, 2.658], [8.992, 2.824, 0.232], [9.104, 3.584, 7.623], [1.725, 5.452, 1.038], [0.099, 5.709, 7.539], [2.348, 0.518, 9.388], [10.199, 10.21, 1.76], [10.534, 5.598, 2.697], [0.301, 8.443, 8.293], [2.198, 4.174, 7.583], [1.134, 10.701, 3.632], [7.884, 5.799, 9.489], [9.808, 2.057, 3.084], [0.207, 7.84, 5.643], [3.487, 7.252, 1.476], [4.702, 8.912, 10.218], [9.294, 5.384, 5.265]]}}, "run_times": ["melt and quench on the learned potential PET-MAD-S 1.6 (with VASP's single points, to correct its pressure), 6 runs (97 atoms): 6,050 to 8,283 s each on 4 vCPUs (AMD EPYC).", "r²SCAN+rVV10 relaxation in VASP, 6 runs (97 atoms): 185 to 441 s each on 16 vCPUs (AMD EPYC, Intel Xeon).", "r²SCAN response to a field in VASP, 4 runs (97 atoms): 1,185 to 2,096 s each on 16 vCPUs (AMD EPYC).", "r²SCAN+rVV10 force constants in VASP, 4 runs (97 atoms): 471 to 804 s each on 16 vCPUs (AMD EPYC, Intel Xeon).", "r²SCAN+rVV10 elastic constants in VASP, 6 runs (97 atoms): 607 to 1,052 s each on 16 vCPUs (AMD EPYC, Intel Xeon).", "HSE06 levels in VASP, 4 runs (97 atoms): 107 to 875 s each on 16 vCPUs (AMD EPYC, Intel Xeon).", "r²SCAN optical spectrum in VASP, 4 runs (97 atoms): 523 to 925 s each on 16 vCPUs (AMD EPYC)."]}